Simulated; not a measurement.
{"formula": "Ba2F5", "space_group": "Ibam", "property": "plasma frequency and Fermi velocity", "method": {"name": "r²SCAN", "program": "The DFT code and BoltzTraP2 26.3.1", "known_error": "In our tests on 28 metals, its plasma frequencies missed the measured ones by 13% in the median and were mostly too high, most of all in the magnets Fe and FeSn, at 1.7 and 2.6 times the measured."}, "notes": ["BoltzTraP2 interpolated the bands from 408 irreducible k-points. The sums over the Fermi surface are at 300 K, without spin–orbit coupling. The plasma frequency is Drude's, unscreened. All electrons are taken to have one mean free path λ, which isn't calculated. Correlations that make electrons heavier are left out.", "These are the figures of the magnetic order that is given, and can change much with that order.", "The remaining notes are on the crystal's structure and ground state.", "Without a U, r²SCAN can turn an insulating oxide or halide with moments into a metal.", "r²SCAN can give a metal moments that are too large, or that the real one lacks, and can choose the wrong order."], "caution": "Some of these results are doubtful; see the notes after them.", "structure": {"cell": {"a": 6.994, "b": 13.759, "c": 4.93}, "sites": [["Ba", "8j", 0.231, 0.3824, 0], ["F", "4a", 0, 0, 0.25], ["F", "8g", 0, 0.2369, 0.25], ["F", "8j", 0.1428, 0.5748, 0]], "relaxed_in": "r²SCAN", "starting_structure": "a calculated one from the Alexandria database"}, "values": {"plasma_frequency_eV": 1.8, "rms_fermi_velocity_1e5_m_per_s": 4.04, "resistivity_times_mean_free_path_1e-16_ohm_m2": 61.9, "lowest_plasma_frequency_eV": 0.1, "highest_plasma_frequency_eV": 3.1, "resistivity_times_mean_free_path_along_best_axis_1e-16_ohm_m2": 20.8, "resistivity_times_mean_free_path_along_worst_axis_1e-16_ohm_m2": null, "spin_polarisation_of_current_percent": -100}, "ground_state": {"method": "r²SCAN", "program": "dft", "energy_above_hull_meV_per_atom": 19, "magnetic_order": "ferromagnetic", "kind_of_order_is_decided_in_this_method": false}, "notes_on_the_results": {"notes": ["The plasma frequency is 3.10 eV along c, 0.20 along a and 0.10 along b, with a root mean square of 1.80.", "The resistivity times λ is 20.8 × 10⁻¹⁶ Ω m² along c, 4300 along a and 19000 along b, with a harmonic mean of 61.9. A product of over 999 isn't given as a value, since it is only rough, and the k-mesh's noise can make it far too low.", "The mean plasma frequency is 0.00 eV for the majority spin and 1.80 eV for the minority spin, which add in squares. In these sums the two spins have 0.00 and 0.13 states per eV and atom. With one relaxation time, the current's spin polarisation is 100%, in favour of the minority spin.", "A plasma frequency under 0.2 eV may be mostly the k-mesh's noise.", "Its free electrons move almost only along one direction. Such a metal often opens a gap by a Peierls distortion, which needs a larger cell or less symmetry than the relaxation allows.", "The remaining notes are on the crystal's structure and ground state.", "The magnetic order is undecided, since the lowest states are too close to rank with confidence."]}, "run_times": {"this_property": ["r²SCAN single point with band energies, 5 runs (14 atoms, 360 k-points, spin-polarised): from 19 s (bands at 65 k-points) to 50 s (bands at 320 k-points) on 16 vCPUs (AMD EPYC), summing to 3.0 min.", "BoltzTraP2, band interpolation and Boltzmann transport, 3 runs (14 atoms, 13 bands): from 3 s (65 irreducible k-points) to 4 s (408 irreducible k-points) on 4 vCPUs (AMD EPYC), summing to 10 s.", "Together these used 49 vCPU-minutes."]}}